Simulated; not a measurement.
{"formula": "Ba2ZnWO6", "space_group": "Fm-3m", "property": "relaxed structure and ground state", "method": {"name": "PBE+U (U = 6.2 eV on W)", "program": "dft", "in_general": "The crystal is relaxed with density functional theory in a plane-wave PAW code, using PBE+U, with spin. That is PBE, a GGA functional, with Dudarev's U of 2.4 eV on V, 2.8 eV on Cr, 3.9 eV on Mn, 3.5 eV on Fe, 3.32 eV on Co, 6.2 eV on Ni, 4.38 eV on Mo and 6.2 eV on W. DFT starts from a learned potential's guess (PET-MAD or PET-OMat) where that lies near the starting structure, and from the starting structure too where the guess goes far. A few collinear magnetic orders are tried wherever a moment survives, and the relaxation keeps the starting symmetry unless such an order, or an order of the orbitals, lowers it. All this is at 0 K, for perfectly ordered crystals, without zero-point energy, spin–orbit coupling or long-range dispersion forces. Each U acts on the metal's d orbitals, made orthogonal to its neighbours' orbitals. The values are those that Wang et al. use (2021, Sci. Rep. 11, 15496), but we refitted V's, Cr's and Fe's to measured enthalpies, since theirs act on other orbitals and are too strong on these. With a U the d electrons can settle in several states, so the DFT code searches for the lowest within the cell. Where its orbitals have less symmetry than the crystal, the atoms are free to follow.", "caveats": ["The reference energies of O₂, F₂, Cl₂ and each metal with a U, and most values of U, were fitted to measured formation enthalpies, which may have included this crystal's."]}, "values": {"volume_Å3_per_atom": 13.8, "density_g_per_cm3": 7.46, "formation_energy_eV_per_atom": -2.606, "band_gap_eV": 3.23, "least_direct_gap_eV": 3.28, "magnetic_order": "none"}, "structure": {"cell": {"a": 8.203}, "sites": [["Ba", "8c", 0.25, 0.25, 0.25], ["Zn", "4a", 0, 0, 0], ["W", "4b", 0.5, 0.5, 0.5], ["O", "24e", 0.2633, 0, 0]], "relaxed_in": "PBE+U (U = 6.2 eV on W)", "starting_structure": "a calculated one from the Materials Project", "before_relaxation": {"space_group": "Fm-3m", "cell": {"a": 8.261}, "sites": [["Ba", "8c", 0.25, 0.25, 0.25], ["Zn", "4a", 0, 0, 0], ["W", "4b", 0.5, 0.5, 0.5], ["O", "24e", 0.2623, 0, 0]]}}, "notes_on_the_results": {"notes": ["Relaxed Ba₂ZnWO₆: space group Fm-3m, 10 atoms in the primitive cell, 13.80 Å³ per atom, 7.46 g/cm³", "Neighbours: Ba has 12 O at 2.90 Å [BaO₁₂ cuboctahedron]. Zn has 6 O at 2.16 Å [ZnO₆ octahedron]. W has 6 O at 1.94 Å [WO₆ octahedron]. O has 1 W at 1.94 Å, 1 Zn at 2.16 Å (W–O–Zn 180°) and 4 Ba at 2.90 Å. The shortest Ba–Zn distance is 3.55 Å and Ba–W 3.55 Å.", "Formation energy: −2.606 eV per atom, from bcc Ba (space group Im-3m), hcp Zn (space group P6_3/mmc), W's fitted energy and O₂'s fitted energy.", "Magnetism: no moments survive from a start with parallel spins.", "Occupations of the d shells' natural orbitals, out of 1 for each spin, with U = 6.2 eV on W: W, 0.39 × 2, 0.35 × 3 in both spins.", "Band gap (PBE+U): 3.23 eV, indirect, from Γ to X. The least direct gap is 3.28 eV, at X."]}, "run_times": {"this_calculation": ["PBE+U single point, 2 runs (10 atoms): 5 s (4×4×4 k-mesh, spin-polarised) and 9 s (7×7×7 k-mesh) on 4 vCPUs (Intel Xeon).", "PBE+U relaxation (10 atoms, 4×4×4 k-mesh, 5 steps): 21 s on 4 vCPUs (Intel Xeon).", "PBE+U single point with band energies, 2 runs (10 atoms, 7×7×7 k-mesh): 6 s (bands at 33 k-points) and 6 s (bands at 23 k-points) on 4 vCPUs (AMD EPYC).", "Together these used 3.1 vCPU-minutes."]}}